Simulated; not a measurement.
{"formula": "DyAl3Cl12", "space_group": "P3_112", "property": "Raman spectrum", "method": {"name": "harmonic modes at Γ, from force constants by displacements in r²SCAN+rVV10, and Born charges and Raman tensors by perturbation theory in r²SCAN, with Placzek's formula for a powder's areas at 532 nm and 300 K, off resonance", "program": "Our DFT code, with our own scripts for the modes, their symmetries and their areas", "known_error": "In our tests on 40 insulators, half of 110 measured Raman lines were met within 1.4%, and nine in ten within 7%; the line of largest area was the one that is measured strongest in 8 of 10 crystals (whose spectra we took from memory), and no efficiency was set against a measured one."}, "notes": ["Strongest means of largest area. Widths aren't calculated, and a narrow line may stand taller.", "Only a few kinds of bond are examined in naming a mode's motion, so it may also stretch others.", "Our tests of these vibrations against measurement had no crystal with a partly filled 4f shell in the core.", "Stability away from Γ wasn't calculated.", "The remaining notes are on the crystal's structure and ground state.", "Dy is calculated as trivalent, with its 4f electrons held in the core, so their moment and levels are left out. Its PAW file is pslibrary's, regenerated with an added f projector that was set by agreement with VASP.", "The gap in r²SCAN+rVV10 is usually too narrow, but the 4f levels that are left out, above all Pr's and Tb's, can really lie inside a wide gap, and make the real one narrower still."], "caution": "Some of these results are doubtful; see the notes after them.", "structure": {"cell": {"a": 10.331, "c": 15.305}, "sites": [["Dy", "3a", 0.1689, 0.8311, "1/3"], ["Al", "3b", 0.9286, 0.0714, "5/6"], ["Al", "6c", 0.0305, 0.4434, 0.2653], ["Cl", "6c", 0.0092, 0.1754, 0.5147], ["Cl", "6c", 0.0208, 0.4775, 0.6087], ["Cl", "6c", 0.1589, 0.3401, 0.2846], ["Cl", "6c", 0.1616, 0.5028, 0.8041], ["Cl", "6c", 0.2796, 0.1297, 0.3849], ["Cl", "6c", 0.5007, 0.1808, 0.8753]], "relaxed_in": "r²SCAN+rVV10", "starting_structure": "a measured one from the Crystallography Open Database"}, "values": {"lines_allowed_by_symmetry": 70, "strongest_line_cm-1": 349, "strongest_line_percent_of_area": 16, "strongest_line_efficiency_1e-9_per_cm_per_sr": 34, "total_efficiency_1e-9_per_cm_per_sr": 210, "lines": [{"frequency_cm-1": 25, "symmetry": "E", "area_percent_of_strongest": null, "kinetic_energy_and_motion": "Cl 89%; turns AlCl₄ groups"}, {"frequency_cm-1": 29, "symmetry": "E", "area_percent_of_strongest": null, "kinetic_energy_and_motion": "Cl 75%; shifts AlCl₄ groups"}, {"frequency_cm-1": 35, "symmetry": "E", "area_percent_of_strongest": null, "kinetic_energy_and_motion": "Cl 94%; turns AlCl₄ groups"}, {"frequency_cm-1": 36, "symmetry": "A1", "area_percent_of_strongest": null, "kinetic_energy_and_motion": "Cl 82%"}, {"frequency_cm-1": 37, "symmetry": "E", "area_percent_of_strongest": null, "kinetic_energy_and_motion": "Cl 83%; turns AlCl₄ groups"}, {"frequency_cm-1": 38, "symmetry": "E", "area_percent_of_strongest": null, "kinetic_energy_and_motion": "Cl 86%; shifts AlCl₄ groups"}, {"frequency_cm-1": 40, "symmetry": "A1", "area_percent_of_strongest": null, "kinetic_energy_and_motion": "Cl 83%; shifts AlCl₄ groups"}, {"frequency_cm-1": 48, "symmetry": "E", "area_percent_of_strongest": null, "kinetic_energy_and_motion": "Cl 82%; shifts AlCl₄ groups"}, {"frequency_cm-1": 49, "symmetry": "A1", "area_percent_of_strongest": null, "kinetic_energy_and_motion": "Cl 90%; turns AlCl₄ groups"}, {"frequency_cm-1": 53, "symmetry": "E", "area_percent_of_strongest": 7, "kinetic_energy_and_motion": "Cl 89%; turns AlCl₄ groups"}, {"frequency_cm-1": 56, "symmetry": "E", "area_percent_of_strongest": 18, "kinetic_energy_and_motion": "Cl 83%"}, {"frequency_cm-1": 63, "symmetry": "E", "area_percent_of_strongest": 2, "kinetic_energy_and_motion": "Cl 74%, Dy 23%"}, {"frequency_cm-1": 64, "symmetry": "A1", "area_percent_of_strongest": 2, "kinetic_energy_and_motion": "Cl 77%"}, {"frequency_cm-1": 74, "symmetry": "A1", "area_percent_of_strongest": 1, "kinetic_energy_and_motion": "Cl 77%"}, {"frequency_cm-1": 76, "symmetry": "E", "area_percent_of_strongest": 2, "kinetic_energy_and_motion": "Cl 86%"}, {"frequency_cm-1": 84, "symmetry": "E", "area_percent_of_strongest": 28, "kinetic_energy_and_motion": "Cl 78%, Al 16%; shifts AlCl₄ groups"}, {"frequency_cm-1": 89, "symmetry": "E", "area_percent_of_strongest": 22, "kinetic_energy_and_motion": "Cl 90%"}, {"frequency_cm-1": 92, "symmetry": "A1", "area_percent_of_strongest": 12, "kinetic_energy_and_motion": "Cl 91%"}, {"frequency_cm-1": 93, "symmetry": "E", "area_percent_of_strongest": 9, "kinetic_energy_and_motion": "Cl 51%, Dy 38%"}, {"frequency_cm-1": 101, "symmetry": "E", "area_percent_of_strongest": 2, "kinetic_energy_and_motion": "Cl 75%, Dy 15%"}, {"frequency_cm-1": 102, "symmetry": "A1", "area_percent_of_strongest": 9, "kinetic_energy_and_motion": "Cl 90%"}, {"frequency_cm-1": 102, "symmetry": "E", "area_percent_of_strongest": 15, "kinetic_energy_and_motion": "Cl 67%, Dy 27%"}, {"frequency_cm-1": 106, "symmetry": "E", "area_percent_of_strongest": 7, "kinetic_energy_and_motion": "Cl 90%; bends AlCl₄ groups"}, {"frequency_cm-1": 106, "symmetry": "A1", "area_percent_of_strongest": 2, "kinetic_energy_and_motion": "Cl 55%, Dy 42%"}, {"frequency_cm-1": 119, "symmetry": "A1", "area_percent_of_strongest": 5, "kinetic_energy_and_motion": "Cl 99%; bends AlCl₄ groups"}, {"frequency_cm-1": 120, "symmetry": "E", "area_percent_of_strongest": 10, "kinetic_energy_and_motion": "Cl 84%; turns AlCl₄ groups"}, {"frequency_cm-1": 127, "symmetry": "E", "area_percent_of_strongest": 16, "kinetic_energy_and_motion": "Cl 92%; bends AlCl₄ groups"}, {"frequency_cm-1": 127, "symmetry": "E", "area_percent_of_strongest": 23, "kinetic_energy_and_motion": "Cl 91%; bends AlCl₄ groups"}, {"frequency_cm-1": 129, "symmetry": "E", "area_percent_of_strongest": 12, "kinetic_energy_and_motion": "Cl 88%"}, {"frequency_cm-1": 136, "symmetry": "E", "area_percent_of_strongest": 35, "kinetic_energy_and_motion": "Cl 88%; bends AlCl₄ groups"}, {"frequency_cm-1": 137, "symmetry": "A1", "area_percent_of_strongest": 11, "kinetic_energy_and_motion": "Cl 84%"}, {"frequency_cm-1": 142, "symmetry": "E", "area_percent_of_strongest": "<1", "kinetic_energy_and_motion": "Cl 64%, Al 22%"}, {"frequency_cm-1": 144, "symmetry": "A1", "area_percent_of_strongest": 2, "kinetic_energy_and_motion": "Cl 93%; turns AlCl₄ groups"}, {"frequency_cm-1": 149, "symmetry": "E", "area_percent_of_strongest": 5, "kinetic_energy_and_motion": "Cl 77%; shifts AlCl₄ groups"}, {"frequency_cm-1": 165, "symmetry": "E", "area_percent_of_strongest": 14, "kinetic_energy_and_motion": "Cl 86%; bends AlCl₄ groups"}, {"frequency_cm-1": 170, "symmetry": "E", "area_percent_of_strongest": 2, "kinetic_energy_and_motion": "Cl 84%; bends AlCl₄ groups"}, {"frequency_cm-1": 171, "symmetry": "E", "area_percent_of_strongest": 3, "kinetic_energy_and_motion": "Cl 76%, Al 16%; bends AlCl₄ groups"}, {"frequency_cm-1": 173, "symmetry": "A1", "area_percent_of_strongest": "<1", "kinetic_energy_and_motion": "Cl 89%; bends AlCl₄ groups"}, {"frequency_cm-1": 175, "symmetry": "E", "area_percent_of_strongest": 11, "kinetic_energy_and_motion": "Cl 76%, Al 19%; bends AlCl₄ groups"}, {"frequency_cm-1": 177, "symmetry": "A1", "area_percent_of_strongest": 10, "kinetic_energy_and_motion": "Cl 78%; bends AlCl₄ groups"}, {"frequency_cm-1": 183, "symmetry": "E", "area_percent_of_strongest": 4, "kinetic_energy_and_motion": "Cl 87%; bends AlCl₄ groups"}, {"frequency_cm-1": 187, "symmetry": "A1", "area_percent_of_strongest": 12, "kinetic_energy_and_motion": "Cl 85%; bends AlCl₄ groups"}, {"frequency_cm-1": 194, "symmetry": "E", "area_percent_of_strongest": 3, "kinetic_energy_and_motion": "Cl 90%; bends AlCl₄ groups"}, {"frequency_cm-1": 201, "symmetry": "E", "area_percent_of_strongest": 1, "kinetic_energy_and_motion": "Cl 94%; bends AlCl₄ groups"}, {"frequency_cm-1": 203, "symmetry": "E", "area_percent_of_strongest": 5, "kinetic_energy_and_motion": "Cl 91%; bends AlCl₄ groups"}, {"frequency_cm-1": 204, "symmetry": "A1", "area_percent_of_strongest": "<1", "kinetic_energy_and_motion": "Cl 96%; bends AlCl₄ groups"}, {"frequency_cm-1": 209, "symmetry": "A1", "area_percent_of_strongest": 8, "kinetic_energy_and_motion": "Cl 92%; bends AlCl₄ groups"}, {"frequency_cm-1": 222, "symmetry": "E", "area_percent_of_strongest": 2, "kinetic_energy_and_motion": "Cl 84%; bends AlCl₄ groups"}, {"frequency_cm-1": 228, "symmetry": "E", "area_percent_of_strongest": 3, "kinetic_energy_and_motion": "Cl 86%; bends AlCl₄ groups"}, {"frequency_cm-1": 233, "symmetry": "E", "area_percent_of_strongest": 4, "kinetic_energy_and_motion": "Cl 87%; bends AlCl₄ groups"}, {"frequency_cm-1": 249, "symmetry": "E", "area_percent_of_strongest": 12, "kinetic_energy_and_motion": "Cl 96%; bends AlCl₄ groups"}, {"frequency_cm-1": 249, "symmetry": "A1", "area_percent_of_strongest": 43, "kinetic_energy_and_motion": "Cl 96%; bends AlCl₄ groups"}, {"frequency_cm-1": 344, "symmetry": "E", "area_percent_of_strongest": "<1", "kinetic_energy_and_motion": "Cl 97%; stretches Al–Cl symmetrically"}, {"frequency_cm-1": 347, "symmetry": "E", "area_percent_of_strongest": "<1", "kinetic_energy_and_motion": "Cl 97%; stretches Al–Cl symmetrically"}, {"frequency_cm-1": 349, "symmetry": "A1", "area_percent_of_strongest": 100, "kinetic_energy_and_motion": "Cl 98%; stretches Al–Cl symmetrically"}, {"frequency_cm-1": 357, "symmetry": "E", "area_percent_of_strongest": "<1", "kinetic_energy_and_motion": "Cl 100%; stretches Al–Cl symmetrically"}, {"frequency_cm-1": 360, "symmetry": "A1", "area_percent_of_strongest": 92, "kinetic_energy_and_motion": "Cl 100%; stretches Al–Cl symmetrically"}, {"frequency_cm-1": 398, "symmetry": "E", "area_percent_of_strongest": "<1", "kinetic_energy_and_motion": "Al 60%, Cl 40%; stretches Al–Cl antisymmetrically"}, {"frequency_cm-1": 403, "symmetry": "A1", "area_percent_of_strongest": 3, "kinetic_energy_and_motion": "Al 59%, Cl 41%; stretches Al–Cl antisymmetrically"}, {"frequency_cm-1": 420, "symmetry": "E", "area_percent_of_strongest": 1, "kinetic_energy_and_motion": "Al 59%, Cl 40%; stretches Al–Cl antisymmetrically"}, {"frequency_cm-1": 474, "symmetry": "E", "area_percent_of_strongest": "<1", "kinetic_energy_and_motion": "Al 60%, Cl 40%; stretches Al–Cl antisymmetrically"}, {"frequency_cm-1": 488, "symmetry": "A1", "area_percent_of_strongest": "<1", "kinetic_energy_and_motion": "Al 62%, Cl 38%; stretches Al–Cl antisymmetrically"}, {"frequency_cm-1": 492, "symmetry": "E", "area_percent_of_strongest": "<1", "kinetic_energy_and_motion": "Al 62%, Cl 38%; stretches Al–Cl antisymmetrically"}, {"frequency_cm-1": 500, "symmetry": "E", "area_percent_of_strongest": "<1", "kinetic_energy_and_motion": "Al 62%, Cl 38%; stretches Al–Cl antisymmetrically"}, {"frequency_cm-1": 509, "symmetry": "A1", "area_percent_of_strongest": 16, "kinetic_energy_and_motion": "Al 64%, Cl 36%; stretches Al–Cl antisymmetrically"}, {"frequency_cm-1": 513, "symmetry": "E", "area_percent_of_strongest": 3, "kinetic_energy_and_motion": "Al 63%, Cl 36%; stretches Al–Cl antisymmetrically"}, {"frequency_cm-1": 545, "symmetry": "E", "area_percent_of_strongest": 2, "kinetic_energy_and_motion": "Al 69%, Cl 31%; stretches Al–Cl antisymmetrically"}, {"frequency_cm-1": 578, "symmetry": "E", "area_percent_of_strongest": 7, "kinetic_energy_and_motion": "Al 67%, Cl 33%; stretches Al–Cl antisymmetrically"}, {"frequency_cm-1": 582, "symmetry": "E", "area_percent_of_strongest": "<1", "kinetic_energy_and_motion": "Al 67%, Cl 33%; stretches Al–Cl antisymmetrically"}, {"frequency_cm-1": 585, "symmetry": "A1", "area_percent_of_strongest": "<1", "kinetic_energy_and_motion": "Al 68%, Cl 32%; stretches Al–Cl antisymmetrically"}], "optical_modes_by_where_symmetry_allows_them": {"Raman": "23A1", "infrared": "24A2", "Raman and infrared": "47E"}, "mean_electronic_permittivity": 2.49}, "ground_state": {"method": "r²SCAN+rVV10", "program": "our DFT code", "energy_above_hull_meV_per_atom": 39, "magnetic_order_without_4f_moments": "none"}, "notes_on_the_results": {"notes": ["Its lines under 50 cm⁻¹ aren't counted among the strongest, in the shares or in the efficiencies. They lie close to the laser's own line, and their areas go nearly as the inverse square of an unsure frequency. As calculated, and in percent of the strongest line above 50 cm⁻¹, those areas are 3 at 25, 41 at 29, 32 at 35, 24 at 36, 8 at 37, 46 at 38, 11 at 40, 9 at 48 and 6 at 49 cm⁻¹.", "The line at 360 cm⁻¹ is 92% as strong as the strongest, so a small error could make them change places.", "In the vibration at 349 cm⁻¹, with the largest move of an atom taken as 0.1 Å, the first-order changes of length include −0.02 to +0.12 Å for Al–Cl (2.09 to 2.21 Å long, and changing most at 2.21).", "For the three strongest lines above 50 cm⁻¹, the sites with at least 15% of the kinetic energy are: Cl4 (28%), Cl2 (28%), Cl6 (19%) and Cl3 (19%) in the A1 line at 349 cm⁻¹; Cl1 (49%) and Cl5 (47%) in the A1 line at 360 cm⁻¹; Cl2 (43%) and Cl4 (39%) in the A1 line at 249 cm⁻¹. An element's sites are numbered in the structure's order.", "The lowest frequency is too near zero to tell whether the crystal would distort, since for such a vibration a real one under 20 cm⁻¹ can't be told from an imaginary one.", "Polar modes are given at their transverse frequencies, with only the Raman area that is scattered within about 15 cm⁻¹ of those. Their longitudinal and oblique waves scatter at other frequencies, up to 590 cm⁻¹, and are left out of the lines, the total and the shares.", "The remaining notes are on the crystal's structure and ground state.", "Its volume ends 5% smaller than in the measured structure from which it began. The calculation leaves out thermal and zero-point expansion."]}, "run_times": {"this_property": ["Our DFT code, r²SCAN+rVV10 finite-difference Γ-point phonons with their ground state (48 atoms, 12 k-points): 61 min on 16 vCPUs (AMD EPYC).", "Our DFT code, r²SCAN DFPT permittivity and Born charges with their ground state (48 atoms, 12 k-points): 9.8 min on 16 vCPUs (Intel Xeon).", "Our DFT code, r²SCAN DFPT Raman tensors and χ⁽²⁾ with their ground state (48 atoms, 4 k-points, 32-point k-mesh for the field's response in a reduced basis): 39 min on 32 vCPUs (AMD EPYC).", "Together these used 40 vCPU-hours."]}}